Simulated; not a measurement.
{"formula": "Li2CrHf2S6", "space_group": "C2/m", "property": "relaxed structure and formation energy", "method": {"name": "r²SCAN", "program": "dft", "known_error": "On compounds other than oxides and halides in our tests, it missed measured formation enthalpies by 0.06 eV per atom and volumes by 1.6% on average. Its competing phases and elements may have used any of our builds. Put on one zero, their energies agreed within 0.13 meV per atom in nine of ten, but about one magnetic run in fifty ended in another state."}, "notes": ["A learned potential took the relaxation's first steps, and DFT finished it. No distortion of lower symmetry was looked for, except any that an order of spins or orbitals brings, so the crystal may be unstable against one.", "The values with spin–orbit coupling rest on a further run, with no atom moved and the spins started along c. All the others leave it out.", "The hull is built from a list of measured and predicted phases of these elements, in the same method. Most of those were relaxed by a learned potential and then loosely by DFT, which in a few left the potential's cell as it was.", "In our tests the cohesive energies of 22 transition metals missed by 0.4 eV per atom on average, and a compound carries its elements' errors in proportion.", "A label such as S1 counts that element's sites, in the structure's order.", "Our list of phases has no other structure of this formula, so none was compared.", "Its gap is called direct or indirect in the zone of the magnetic cell, which is twice as large as the crystal's primitive cell and folds its bands.", "r²SCAN can choose the wrong magnetic order, or give one to a crystal that really has none.", "r²SCAN puts the magnetic metals Cr, Fe and Co too low in energy beside many of their compounds, so this crystal's energy above the hull may be too high."], "caution": "Some of these results are doubtful; see the notes after them.", "values": {"formation_energy_eV_per_atom": -1.589, "energy_above_hull_meV_per_atom": 14, "cohesive_energy_eV_per_atom": 4.96, "band_gap_eV": 0.23, "gap_is_direct": true, "least_direct_gap_eV": 0.23, "density_g_per_cm3": 4.84, "volume_Å3_per_atom": 19.17, "magnetic_order": "antiferromagnetic", "kind_of_order_is_decided_in_this_method": true, "net_moment_μB_per_formula_unit": 0.0, "formation_energy_with_spin_orbit_eV_per_atom": -1.587, "band_gap_with_spin_orbit_eV": 0.24, "dimensions_of_bonding": 3, "is_polar": false, "nearest_neighbours_Å": {"Cr–S": 2.45, "Hf–S": 2.52, "Li–S": 2.62}, "neighbours": {"Li": "6 S (2 at 2.62, 2 at 2.63 and 2 at 2.68 Å) [LiS₆ octahedron, angles 86 to 95°]", "Cr": "6 S (2 at 2.45 and 4 at 2.61 Å) [CrS₆ octahedron]", "Hf": "6 S (2 at 2.52, 2 at 2.54 and 2 at 2.57 Å) [HfS₆ octahedron]", "S1": "1 Cr at 2.45 Å, 2 Hf at 2.57 Å and 2 Li at 2.68 Å", "S2": "2 Hf at 2.52 and 2.54 Å, 1 Cr at 2.61 Å and 2 Li at 2.62 and 2.63 Å"}, "shortest_distances_of_other_pairs_Å": {"Hf–Hf": 3.6, "Li–Li": 3.63, "Cr–Hf": 3.63, "Li–Hf": 3.7, "Li–Cr": 3.71}, "lowest_mixture_of_other_formulas": [{"formula": "HfS2", "space_group": "P-3m1", "share_of_atoms": 0.364, "formation_energy_eV_per_atom": -1.804, "structure_is_from": "the Materials Project"}, {"formula": "Li2HfS3", "space_group": "C2/m", "share_of_atoms": 0.364, "formation_energy_eV_per_atom": -1.739, "structure_is_from": "Alexandria"}, {"formula": "LiCrS2", "space_group": "P-3m1", "share_of_atoms": 0.242, "formation_energy_eV_per_atom": -1.299, "structure_is_from": "the Materials Project"}, {"formula": "Cr", "share_of_atoms": 0.03}], "energy_above_that_mixture_meV_per_atom": 14}, "structure": {"cell": {"a": 6.255, "b": 10.974, "c": 6.462, "beta": 108.04}, "sites": [["Li", "4g", 0, 0.1663, 0], ["Cr", "2c", 0, 0, 0.5], ["Hf", "4h", 0, 0.3312, 0.5], ["S", "4i", 0.2488, 0, 0.273], ["S", "8j", 0.2491, 0.1704, 0.7392]], "relaxed_in": "r²SCAN", "before_relaxation": {"source": "a calculated one from the Alexandria database", "space_group": "C2/m", "cell": {"a": 6.127, "b": 10.605, "c": 6.558, "beta": 108}, "sites": [["Li", "4g", 0, 0.1692, 0], ["Cr", "2c", 0, 0, 0.5], ["Hf", "4h", 0, 0.3336, 0.5], ["S", "4i", 0.2392, 0, 0.2652], ["S", "8j", 0.2385, 0.1602, 0.7359]]}}, "notes_on_the_results": {"notes": ["Through its 6 S, Li shares edges with 3 Li, 2 Cr and 4 Hf, and corners with 2 Cr and 4 Hf. Through its 6 S, Cr shares edges with 4 Li and 6 Hf, and corners with 4 Li. Through its 6 S, Hf shares edges with 4 Li, 3 Cr and 3 Hf, and corners with 4 Li.", "The formation energy is relative to bcc Li, antiferromagnetic bcc Cr, hcp Hf and orthorhombic S₈.", "Spin–orbit coupling changes the gap by at most a third, and on average narrows the direct gaps by under a third of the least one, so the bands are taken not to be inverted by it.", "Calculated moments can open a gap as narrow as this crystal's in one that is really a metal, as r²SCAN's do in TaSe₂, though a real gap may also be wider."]}, "run_times": {"relaxation_and_ground_state": ["The learned potential PET-OMat, first guess at the structure, which DFT may not use (11 atoms): 7 s on 4 vCPUs (AMD EPYC).", "r²SCAN single point (11 atoms, 45 k-points, spin-polarised): 23 s on 4 vCPUs (Intel Xeon).", "r²SCAN single point, 11 runs (spin-polarised): from 10 s (11 atoms, 180 k-points, light settings) to 46 s (22 atoms, 90 k-points, light settings) on 16 vCPUs, summing to 4.9 min.", "r²SCAN relaxation (11 atoms, 192 k-points, spin-polarised, 9 steps): 37 s on 16 vCPUs (Intel Xeon).", "r²SCAN single point with band energies, 4 runs (22 atoms, spin-polarised): from 14 s (30 k-points, bands at 10 k-points) to 78 s (256 k-points, bands at 121 k-points) on 16 vCPUs (Intel Xeon), summing to 3.3 min.", "r²SCAN+SOC single point with band energies, 2 runs (22 atoms, 30 k-points): 54 s (bands at 10 k-points) and 2.1 min (with a search for the band edges over many further k-points) on 16 vCPUs (Intel Xeon).", "Together these used 3.2 vCPU-hours."]}}